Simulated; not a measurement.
{"formula": "BaAgP3O9", "space_group": "P2_12_12_1", "property": "point defect", "of": {"defect": "Sr on Ag's site"}, "method": {"name": "r²SCAN supercell at one k-point, searched from several starting structures in PBEsol, corrected for its size, and set against HSE06's band edges", "program": "VASP 6.6.1, with our DFT code for the band edges and the permittivity, and pydefect 0.10.1 for the correction", "known_error": "Twenty donors' levels were 0.15 eV from measured ones on average, but the seven deeper than 0.1 eV were 0.4 off and the worst 1.4; formation energies were 0.5 eV off for Schottky and Frenkel pairs, nearly all in halides, and a like calculation of neutral oxygen vacancies was 0.8 eV off."}, "notes": ["Charges from +1 to −1 were calculated, in a supercell of 112 atoms whose images lie 11.8 Å apart. There, at one mean-value k-point, away from Γ, VASP relaxed ten defect structures with PBEsol, and then, with r²SCAN, the best at each charge that the defect held. A relaxation stops, often at its first step in the second functional, once it is predicted to gain under 4 meV more in the first or 8 meV in the second, and that gain is counted. One that runs out of steps may have up to 50 meV left. The size correction (after Kumagai and Oba) uses a static permittivity of 6.3 to 7.2 by axis.", "The remaining notes are on the crystal's structure and ground state.", "r²SCAN puts Cu's and Ag's filled d levels too high, so such a compound's gap is typically 0.8 to 1.5 eV too narrow, and can close."], "caution": "Some of these results are doubtful; see the notes after them.", "values": {"host_band_gap_eV": 5.13, "stable_charges": [1, 0], "further_charges_may_be_stable": true, "transition_levels": [{"charges": "+1/0", "above_valence_band_eV": null, "below_conduction_band_eV": null}], "formation_energy_with_fermi_level_at_valence_band_top_eV": {"+1": -0.8, "0": null}, "formation_energy_with_fermi_level_in_mid_gap_eV": 1.77, "growth_for_these_energies": {"favours_the_defect": "most", "chemical_potentials_from_elements_at_0_K_eV": {"Sr": -7.61, "Ag": 0.0}, "in_equilibrium_with": ["elemental Ag", "solid BaP₂O₆ from the Materials Project", "solid SrAgP₃O₉ (structure by analogy)"]}, "unpaired_electrons": {"+1": 0, "0": 1}}, "structure": {"cell": {"a": 5.91, "b": 11.113, "c": 12.358}, "sites": [["Ag", "4a", 0.1029, 0.0166, 0.3665], ["Ba", "4a", 0.0958, 0.3904, 0.4187], ["P", "4a", 0.0896, 0.2956, 0.6854], ["P", "4a", 0.1055, 0.6537, 0.6432], ["P", "4a", 0.1113, 0.9138, 0.6317], ["O", "4a", -0.0075, 0.0627, 0.9308], ["O", "4a", 0.0139, 1.001, 0.5526], ["O", "4a", 0.0837, 0.1797, 0.763], ["O", "4a", 0.0766, 0.4021, 0.7732], ["O", "4a", 0.1062, 0.7815, 0.5806], ["O", "4a", 0.1154, 0.7979, 0.886], ["O", "4a", 0.1633, 0.0587, 0.1796], ["O", "4a", 0.1733, 0.3673, 0.1978], ["O", "4a", 0.1886, 0.6994, 0.1287]], "relaxed_in": "r²SCAN", "starting_structure": "a measured one from the Crystallography Open Database"}, "ground_state": {"method": "r²SCAN", "program": "our DFT code", "energy_above_hull_meV_per_atom": 0, "magnetic_order": "none"}, "notes_on_the_results": {"notes": ["Aligned by the mean electrostatic potential, HSE06's valence-band top lies 1.03 eV below r²SCAN's, and its conduction-band bottom 0.46 eV above r²SCAN's, whose gap is 3.65 eV with the supercell's settings. Unless it is said below, a deep level stays put while those edges move, so its depth changes by that edge's shift.", "It isn't known whether the defect can turn negative.", "At a charge of +1, it has 6 O at 2.44 to 2.58 Å, where Ag had 6 O at 2.36 to 2.67 Å. At a charge of 0 the defect has the localised electron. 32% of its orbital is on one P, with 52% in all on three O nearby. The P's 4 bonds to O, of 1.48 to 1.62 Å, lengthen by between 0.03 and 0.59 Å. At one O, the angle between its two bonds closes from 129° to 110°.", "The following capture's numbers are only for information, and aren't settled, since the energy of one of its two charges isn't. At a charge of 0 the defect can capture a hole from the valence-band top, which frees 4.16 eV. The atoms then move, by 5.6 amu^½ Å in mass-weighted distance, and give 3.25 eV to phonons, so the emission peaks at 0.91 eV. Of that relaxation, 0.35 eV is the correction for the cell's size, mostly for the ions' polarisation beyond it. The motion and its forces are only those within the cell. By the forces that set off that motion, the phonons' mean energy is 47 meV, and so the Huang–Rhys factor is 70. That makes the band 0.92 eV wide at half its height in the cold, and 1.08 eV at 300 K. The two states' parabolas cross 0.06 eV up, which is the classical barrier to capture without light. Any error in HSE06's gap passes into these energies.", "At a charge of −1 the extra electrons spread widely from each of the search's usual starting structures that settled in PBEsol, whose conduction band lies too low. So four distorted starting structures were relaxed again at a k-point where that band lies 0.61 eV higher. None gave a settled structure with those electrons localised in the gap. A DX centre isn't ruled out.", "At a charge of 0 the electron is loosely trapped. In our tests such ones came out up to 1.1 eV deeper than in HSE06, so that charge's energy and levels aren't settled.", "These numbers aren't settled, and are only for information. With the Fermi level at the valence-band top, the formation energy came out at 3.36 eV at a charge of 0. A localised carrier's energy is from an orbital of the distorted cell without it, and moves with its band edge from r²SCAN to HSE06. Counted from the valence-band top, the runs put the level (+1/0) at 4.16 eV.", "O₂ is taken as no richer than at 1000 K and 1 bar, and all else is at 0 K. With the Fermi level less than 0.80 eV above the valence-band top its energy is below zero, so it would form until it had pushed the Fermi level back.", "Only the nearest neighbours are listed, so longer bonds may be left out. HSE06 often makes so wide a gap too narrow, by a few tenths of an eV or, in the widest, by over 2 eV, so levels may lie further from one edge or both than is given, and one just inside the true gap may be missed. The edges' error also passes into the formation energies of charged states, and of those with a shallow or localised carrier."]}, "run_times": {"this_property": ["Our DFT code, r²SCAN single point (56 atoms, 12 k-points): 60 s on 4 vCPUs (AMD EPYC).", "Our DFT code, HSE06 single point with band energies (56 atoms, 8 k-points, bands at 1 k-point): 4.8 min on 32 vCPUs (AMD EPYC).", "Our DFT code, r²SCAN single point with band energies (56 atoms, 45 k-points, bands at 4 k-points): 41 s on 16 vCPUs (AMD EPYC).", "Our DFT code, r²SCAN DFPT Γ-point phonons, permittivity and Born charges with their ground state (56 atoms, 12 k-points, further k-points of its own for the field's response): 6.8 min on 16 vCPUs (AMD EPYC).", "pydefect, finite-size charge corrections, 16 runs: 2 to 3 s each on 4 vCPUs (AMD EPYC), summing to 40 s.", "Its runs, timed or not, include those on the perfect crystal, and any on an element, but not those behind its hull of competing phases."]}}